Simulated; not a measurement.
{"title": "Selective deposition: a molecule's loss from a full layer of IMe [1,3-dimethylimidazol-2-ylidene] on bare Mo(110), by H₂ [hydrogen]", "notation": "A star marks what is bound to the surface. Where an atom or a bond is called the face's, it may be the layer's.", "scope": "Only a few sorts of loss were searched, and “the by-product” is whatever leaves the layer. The co-reactant has to react within the layer. Any that splits elsewhere on the metal and diffuses in is left out. No other isomer of what leaves was searched.", "series": [{"series": "Selective deposition: a molecule's loss from a layer of IMe [1,3-dimethylimidazol-2-ylidene] on each surface, by H₂ [hydrogen]", "what_changes": "the surface"}, {"series": "Selective deposition: a molecule's loss from a layer of each inhibitor on bare Mo(110), by H₂ [hydrogen]", "what_changes": "the inhibitor"}, {"series": "Selective deposition: a molecule's loss from a layer of IMe [1,3-dimethylimidazol-2-ylidene] on bare Mo(110), by each co-reactant", "what_changes": "the co-reactant"}], "method": {"slab": "The slab was cut from the bulk crystal, with 4 atomic layers. The lowest 2 are held at the bulk's places. Its pattern was then repeated in a wider cell. It carries a layer of C₅H₇N₂ from IMe, held by C–Mo and N–Mo bonds (IMe → C₅H₇N₂* + ½ H₂), with 4 in the cell, or 2.6 per nm². Learned potentials proposed that packing, and it's full by our own criterion. For each sort of loss up to three molecules were tried, from the half that the potential finds better held (or the nearest pairs, for a disulfide), and the easiest is given. A weaker one may go sooner, and the last ones later. For this record DFT relaxed all but the 44 held atoms of the slab's 144 (Mo₈₈C₂₀H₂₈N₈), in a periodic cell of 12.96 by 13.34 Å at 117° (1.54 nm²) that is 27.5 Å high.", "dft": "Plane-wave PAW DFT, with a cutoff of 510 eV (around which the plane waves fade out), a 2×2 mesh of k-points shifted from Γ by 0.5 and 0.5 of a step, Gaussian smearing of 0.2 eV and a dipole correction. Each gas is one molecule in a box, at the same cutoff. Structures were converged on r²SCAN+rVV10's own forces, to 0.03 eV/Å unless a doubt says otherwise, by our optimiser, in which a learned potential only chooses the next point. Each energy is then a single point with a search for lower electronic states, magnetic ones included. The values in optB88-vdW, rev-vdW-DF2 and RPBE are such single points on r²SCAN+rVV10's structures, and not those methods' own minima or saddles. RPBE has no dispersion term, so can put a state that dispersion binds, as it does a large adsorbed molecule, far too high.", "search_for_poses": "The bound state is the lowest unreacted one that the searches for reactions met, so only places near the reacting sites were tried.", "search_for_reactions": "The sorts of reaction were chosen by rule, from the molecule's groups and the face's sites. Each was searched with the potential PET-MAD (PET-MAD-S 1.6, learned from r²SCAN without spin), with D3(BJ) added, from many docked starts at a few sites of each kind, by climbing from half-made bonds and by driving them. DFT followed the likeliest paths of the likeliest sorts, going by their tops and by how firmly their products are held. A product is its own path's, and a lower one may lie at another site. A saddle has a negative curvature in DFT, and was followed down on both sides. No barrier was searched for between the gas, the bound state and a path's own start. A lower path, or another reaction altogether, may exist.", "warnings": "The optimiser's points go through the program's interface for dynamics, which can warn of a trajectory's energy whenever the search jumps to an unrelated structure. A real change of electronic state at a given structure shows against its single point, and is then listed as a doubt.", "states": "All of these are r²SCAN+rVV10's, unless a key names another method. An atom's number is its place in the cell, and a bonded neighbour is any atom within about 1.3 times the sum of the covalent radii, which at a saddle can be a mere contact. Energies count from the surface before the step, with any arriving gas far away. An imaginary wavenumber is from DFT's curvature along a direction that the optimiser's model gave, so its size is a lower limit. Where a molecule has no bound empty level, its LUMO is a state of its box. The dipole is the whole cell's, and is positive where its positive end is on top. Lists of vibrations hold the other atoms still, and so can give a smaller imaginary one. Positions are those of the molecule and the atoms that hold it, with the vacuum along +z."}, "known_errors": ["This method's transition states missed our check against measurements: r²SCAN+rVV10 put 18 of 19, mostly of small molecules on silicon and metals, lower against the gas than experiments do, and was off by 0.38 eV on average (76% of their mean size, or 3.7 decades in a rate at 250 °C), and rev-vdW-DF2 by 0.30 eV (59%). A second check judged r²SCAN+rVV10's mean errors by pass marks that we fixed beforehand. Its measurements are mostly of small molecules, and its desorptions mostly of weakly bound ones, near 200 K. The 55 free-energy barriers to desorption from metals were 22% off, mostly too high, which passes, but is no better than guessing one value for all (rev-vdW-DF2 was 30% off, mostly too low, and misses). Without Au and Ag r²SCAN+rVV10's error is 32%, which would miss. The 31 on bare oxides and graphite were 18% off, which passes (rev-vdW-DF2 was 29% off, and misses). The 20 prefactors of desorption were 1.5 decades off, mostly too high, which only just passes, but is no better than guessing one value for all. The 16 free-energy barriers to a first reaction on metals were 26% off, mostly too low, which misses (rev-vdW-DF2 was 26% off, mostly too low, and misses). The 14 free-energy barriers to a layer's decomposition on metals were 51% off, mostly too high, which misses, and is no better than guessing one value for all (rev-vdW-DF2 was 50% off, and misses). The worst was four times too high, in a perfect layer that left its fragments no free site, and 3 more layers gave no value. The 10 chances that a precursor reacts at a collision were 4.2 decades off, too high in 8, which misses, and is no better than guessing one value for all (rev-vdW-DF2 was 4.0 decades off, too high in 8, and misses). About half of those references are our estimates from the dose that saturates a face, whereas the calculation is for its best site. The 12 chances that H₂ or CH₄ reacts at a collision with a metal were 1.6 decades off, too high in 12, which passes (rev-vdW-DF2 was 1.0 decades off, too high in 10, and passes). The 43 full layers' densities were 27% off, which misses. On metals the outcome was right for 42 of 43 molecules that react on heating, and 18 of 27 that leave whole, which misses. Another 5 of its slowest cases hadn't ended. No rate was checked for a precursor of Mo, Ru or Hf, on a native oxide, or for any precursor on a layer.", "Outside the rates, energies are electronic ones, extrapolated to no smearing, with no zero-point, thermal or entropy terms and no spin–orbit coupling. They hold for this slab and coverage, and the slab's size wasn't varied for this case.", "The layer is one small, perfect patch, and its neighbours' rearranging adds noise to every energy. A molecule beside a gap, a step or an earlier loss may go much sooner. One that has made further bonds to the face or to its neighbours, which this layer leaves out, may go much later.", "These are calculated steps on ideal slabs, and no forecast of whether or where a film grows, even where the methods agree. A rule that we built on such steps called 22 of 50 published cases of selective deposition rightly (44%), where always saying “no selectivity” gets 25."], "doubts": ["Some of these results are doubtful; see the notes after them."], "binding": {"value": {"quantity": "adsorption energy, which is negative where it binds. With its sign turned it's the barrier to desorption, if none lies in the way of adsorption", "eV": {"r²SCAN+rVV10": -0.09, "optB88-vdW": -0.11, "rev-vdW-DF2": -0.09, "RPBE": 0.03}, "agreement": "The slab's 3 methods with dispersion agree on the sign, and span 0.02 eV, about a value near zero."}, "held_by": "no bond or hydrogen bond, going by distances", "shortest_distances_Å": {"its H to the face's H": 2.37}, "states": {"the surface alone": {"bonded_neighbours_Å": {"C109": "N104 1.43, N107 1.47, Mo76 2.15, Mo77 2.46, Mo81 2.48", "H138": "C131 1.09"}, "bader_charges_e": {"C109": 0.13, "H138": 0.02}, "work_function_eV": 2.35, "dipole_e_Å": 2.12}, "the free molecule": {"bonded_neighbours_Å": {"H145": "H146 0.74"}, "bader_charges_e": {"H145": 0.0}, "homo_lumo_gap_eV": {"r²SCAN+rVV10": 10.91}}, "the bound molecule": {"bonded_neighbours_Å": {"C109": "N104 1.43, N107 1.47, Mo76 2.15, Mo77 2.47, Mo81 2.48", "H138": "C131 1.09", "H145": "H146 0.75"}, "bader_charges_e": {"C109": 0.13, "H138": 0.03, "H145": 0.02, "sum over the atoms from the gas": -0.01}, "work_function_eV": 2.36, "dipole_e_Å": 2.11}}, "vibrations": {"method": "r²SCAN+rVV10, harmonic, with imaginary wavenumbers written as negative", "moving_atoms": "H2", "zero_point_energy_less_the_reactants_eV": 0.05, "wavenumbers_per_cm": [4329, 338, 242, 150, 145, 72]}, "positions_Å": "Mo76 5.38 1.13 12.61; Mo77 4.95 -1.64 12.70; Mo81 2.61 0.55 12.68; N104 3.15 0.56 14.77; N107 4.58 -1.21 14.77; C109 4.45 0.18 14.30; C131 7.70 0.41 14.52; H138 6.89 0.86 15.08; H145 5.27 1.96 16.42; H146 5.34 2.21 17.12"}, "reactions": [{"sort": "the group's replacement by the co-reactant", "equation": "C₅H₇N₂* + H₂ → IMe + H*", "reacting_bonds": {"where_the_path's_search_began": "at a Mo atom bonded to one C and ten Mo, for the first molecule that was tried", "bonds_to_form": ["H146–C117"], "bonds_to_break": ["H145–H146"], "pairs_that_the_search_drew_together": ["H145–Mo83"], "bonds_free_to_break_or_stay": ["C117–Mo79", "C117–Mo83", "C117–Mo84", "N118–Mo79", "C119–Mo79", "C119–Mo88", "C120–Mo74", "C120–Mo85", "N121–Mo74", "C123–Mo74", "C123–Mo78", "C123–Mo79"]}, "outcome": "Two saddles were found on the path. The product has a lower form, which a learned potential found and DFT relaxed, and the way to it wasn't calculated.", "doubts": ["Some of these results are doubtful; see the notes after them."], "values": [{"quantity": "barrier, from the bound molecule to the highest saddle", "eV": {"r²SCAN+rVV10": 0.71, "optB88-vdW": 0.8, "rev-vdW-DF2": 0.76, "RPBE": 0.99}, "agreement": "The slab's 3 methods with dispersion span 0.09 eV, or 13% of r²SCAN+rVV10's value."}, {"quantity": "energy of the highest saddle, from the reactants apart", "eV": {"r²SCAN+rVV10": 0.61, "optB88-vdW": 0.69, "rev-vdW-DF2": 0.67, "RPBE": 1.02}, "agreement": "The slab's 3 methods with dispersion agree on the sign, and span 0.08 eV, or 13% of r²SCAN+rVV10's value. RPBE, without dispersion, has the same sign as r²SCAN+rVV10."}, {"quantity": "largest rise to a saddle on the path itself, between the two states that give it in r²SCAN+rVV10", "definition": "The energy of saddle 2 less that of intermediate 1. It's the path's largest rise from a minimum to a later saddle.", "eV": {"r²SCAN+rVV10": 1.52, "optB88-vdW": 1.44, "rev-vdW-DF2": 1.4, "RPBE": 1.36}, "agreement": "The slab's 3 methods with dispersion span 0.12 eV, or 8% of r²SCAN+rVV10's value."}, {"quantity": "reaction energy with all the products on the surface, from the reactants apart", "eV": {"r²SCAN+rVV10": -0.88, "optB88-vdW": -0.83, "rev-vdW-DF2": -0.79, "RPBE": -0.67}, "agreement": "The slab's 3 methods with dispersion agree on the sign, and span 0.09 eV, or 10% of r²SCAN+rVV10's value. RPBE, without dispersion, has the same sign as r²SCAN+rVV10."}, {"quantity": "reaction energy with the by-product in the gas, from the reactants apart", "eV": {"r²SCAN+rVV10": 2.07, "optB88-vdW": 1.78, "rev-vdW-DF2": 1.91, "RPBE": -0.21}, "agreement": "The slab's 3 methods with dispersion agree on the sign, and span 0.29 eV, or 14% of r²SCAN+rVV10's value. RPBE, without dispersion, has the opposite sign to r²SCAN+rVV10."}, {"quantity": "the same, with the product in its settled form", "eV": {"r²SCAN+rVV10": 1.84, "optB88-vdW": 1.53, "rev-vdW-DF2": 1.67, "RPBE": -0.47}, "agreement": "The slab's 3 methods with dispersion agree on the sign, and span 0.31 eV, or 17% of r²SCAN+rVV10's value. RPBE, without dispersion, has the opposite sign to r²SCAN+rVV10."}, {"quantity": "desorption energy of the by-product, which includes the surface's relaxation afterwards, with no barrier searched for", "eV": {"r²SCAN+rVV10": 2.96, "optB88-vdW": 2.61, "rev-vdW-DF2": 2.7, "RPBE": 0.46}, "agreement": "The slab's 3 methods with dispersion agree on the sign, and span 0.35 eV, or 12% of r²SCAN+rVV10's value. RPBE, without dispersion, has the same sign as r²SCAN+rVV10."}], "states": [{"state": "the path's start", "is": "a minimum", "energy_eV": -0.06, "lengths_Å": {"H146–C117": 5.34, "H145–H146": 0.74, "H145–Mo83": 5.04, "C117–Mo79": 2.4, "C117–Mo83": 2.58, "C117–Mo84": 2.38, "N118–Mo79": 2.14, "C119–Mo79": 2.34, "C119–Mo88": 2.61, "C120–Mo74": 2.5, "C120–Mo85": 2.35, "N121–Mo74": 2.12, "C123–Mo74": 2.58, "C123–Mo78": 2.2, "C123–Mo79": 2.3}}, {"state": "saddle 1", "is": "a saddle", "energy_eV": 0.61, "lengths_Å": {"H146–C117": 3.97, "H145–H146": 0.79, "H145–Mo83": 3.21, "C117–Mo79": 2.41, "C117–Mo83": 2.6, "C117–Mo84": 2.37, "N118–Mo79": 2.14, "C119–Mo79": 2.34, "C119–Mo88": 2.58, "C120–Mo74": 2.51, "C120–Mo85": 2.35, "N121–Mo74": 2.12, "C123–Mo74": 2.58, "C123–Mo78": 2.19, "C123–Mo79": 2.3}, "angles_deg": {"H145–H146–C117": 113, "Mo79–C117–H146": 119, "Mo83–C117–H146": 56, "Mo84–C117–H146": 114}, "imaginary_wavenumber_per_cm": 601, "bonded_neighbours_Å": {"Mo74": "N121 2.12, C120 2.51, C123 2.58, 10 Mo at 2.57 to 3.20", "Mo78": "C123 2.19, 10 Mo at 2.65 to 3.23", "Mo79": "N118 2.14, C123 2.30, C119 2.34, C117 2.41, 10 Mo at 2.64 to 3.10", "Mo83": "10 Mo at 2.59 to 3.23, C117 2.60", "Mo84": "C117 2.37, 10 Mo at 2.63 to 3.15", "Mo85": "C120 2.35, 10 Mo at 2.60 to 3.21", "Mo88": "C119 2.58, 10 Mo at 2.68 to 3.15", "C117": "H124 1.10, H125 1.11, N118 1.46, Mo84 2.37, Mo79 2.41, Mo83 2.60", "N118": "C123 1.44, C117 1.46, C119 1.49, Mo79 2.14", "C119": "H126 1.09, N118 1.49, C120 1.50, Mo79 2.34, Mo88 2.58", "C120": "H127 1.09, N121 1.50, C119 1.50, Mo85 2.35, Mo74 2.51", "N121": "C122 1.46, C123 1.47, C120 1.50, Mo74 2.12", "C123": "N118 1.44, N121 1.47, Mo78 2.19, Mo79 2.30, Mo74 2.58", "H145": "H146 0.79, Mo82 2.16", "H146": "H145 0.79"}, "bader_charges_e": {"Mo74": 0.35, "Mo78": 0.29, "Mo79": 0.43, "Mo83": 0.11, "Mo84": 0.16, "Mo85": 0.24, "Mo88": 0.21, "C117": -0.07, "N118": -1.11, "C119": -0.05, "C120": -0.04, "N121": -1.11, "C123": 0.12, "H145": -0.06, "H146": -0.06}, "work_function_eV": 2.33, "dipole_e_Å": 2.13, "other_bonds_since_the_reactants": "Mo82–H145 formed"}, {"state": "intermediate 1", "is": "a minimum", "energy_eV": -1.29, "lengths_Å": {"H146–C117": 3.02, "H145–H146": 2.59, "H145–Mo83": 3.15, "C117–Mo79": 2.46, "C117–Mo83": 2.68, "C117–Mo84": 2.36, "N118–Mo79": 2.14, "C119–Mo79": 2.38, "C119–Mo88": 2.57, "C120–Mo74": 2.54, "C120–Mo85": 2.32, "N121–Mo74": 2.13, "C123–Mo74": 2.57, "C123–Mo78": 2.2, "C123–Mo79": 2.29}, "bonded_neighbours_Å": {"Mo74": "N121 2.13, C120 2.54, C123 2.57, 10 Mo at 2.57 to 3.21", "Mo78": "H146 1.99, C123 2.20, 10 Mo at 2.65 to 3.23", "Mo79": "N118 2.14, C123 2.29, C119 2.38, C117 2.46, 10 Mo at 2.63 to 3.08", "Mo83": "H146 1.88, 10 Mo at 2.59 to 3.18, C117 2.68", "Mo84": "C117 2.36, 10 Mo at 2.64 to 3.15", "Mo85": "C120 2.32, 10 Mo at 2.61 to 3.22", "Mo88": "C119 2.57, 10 Mo at 2.67 to 3.15", "C117": "H125 1.10, H124 1.10, N118 1.46, Mo84 2.36, Mo79 2.46, Mo83 2.68", "N118": "C123 1.44, C117 1.46, C119 1.48, Mo79 2.14", "C119": "H126 1.09, N118 1.48, C120 1.50, Mo79 2.38, Mo88 2.57", "C120": "H127 1.09, N121 1.50, C119 1.50, Mo85 2.32, Mo74 2.54", "N121": "C122 1.46, C123 1.46, C120 1.50, Mo74 2.13", "C123": "N118 1.44, N121 1.46, Mo78 2.20, Mo79 2.29, Mo74 2.57", "H145": "Mo87 1.85, Mo82 1.86", "H146": "Mo83 1.88, Mo82 1.97, Mo78 1.99"}, "bader_charges_e": {"Mo74": 0.35, "Mo78": 0.41, "Mo79": 0.42, "Mo83": 0.28, "Mo84": 0.17, "Mo85": 0.26, "Mo88": 0.21, "C117": -0.04, "N118": -1.13, "C119": -0.04, "C120": -0.03, "N121": -1.12, "C123": 0.13, "H145": -0.43, "H146": -0.46}, "work_function_eV": 2.34, "dipole_e_Å": 2.13, "other_bonds_since_the_reactants": "Mo78–H146, Mo82–H145, Mo82–H146, Mo83–H146 and Mo87–H145 formed"}, {"state": "saddle 2", "is": "a saddle", "energy_eV": 0.23, "lengths_Å": {"H146–C117": 1.37, "H145–H146": 2.5, "H145–Mo83": 2.19, "C117–Mo79": 2.73, "C117–Mo83": 2.58, "C117–Mo84": 2.59, "N118–Mo79": 2.15, "C119–Mo79": 2.37, "C119–Mo88": 2.53, "C120–Mo74": 2.56, "C120–Mo85": 2.34, "N121–Mo74": 2.13, "C123–Mo74": 2.55, "C123–Mo78": 2.17, "C123–Mo79": 2.29}, "angles_deg": {"H145–H146–C117": 135, "Mo79–C117–H146": 84, "Mo83–C117–H146": 42, "Mo84–C117–H146": 105}, "imaginary_wavenumber_per_cm": 936, "bonded_neighbours_Å": {"Mo74": "N121 2.13, C123 2.55, C120 2.56, 10 Mo at 2.57 to 3.21", "Mo78": "C123 2.17, 10 Mo at 2.68 to 3.24", "Mo79": "N118 2.15, C123 2.29, C119 2.37, 10 Mo at 2.59 to 3.07", "Mo83": "H146 1.82, C117 2.58, 10 Mo at 2.63 to 3.25", "Mo84": "H124 1.99, C117 2.59, 10 Mo at 2.65 to 3.15", "Mo85": "C120 2.34, 10 Mo at 2.62 to 3.20", "Mo88": "C119 2.53, 10 Mo at 2.69 to 3.14", "C117": "H125 1.11, H124 1.16, H146 1.37, N118 1.45, Mo83 2.58, Mo84 2.59", "N118": "C117 1.45, C123 1.45, C119 1.48, Mo79 2.15", "C119": "H126 1.09, N118 1.48, C120 1.51, Mo79 2.37, Mo88 2.53", "C120": "H127 1.09, N121 1.49, C119 1.51, Mo85 2.34, Mo74 2.56", "N121": "C122 1.46, C123 1.46, C120 1.49, Mo74 2.13", "C123": "N118 1.45, N121 1.46, Mo78 2.17, Mo79 2.29, Mo74 2.55", "H145": "Mo82 1.82, Mo87 2.00", "H146": "C117 1.37, Mo83 1.82"}, "bader_charges_e": {"Mo74": 0.34, "Mo78": 0.34, "Mo79": 0.39, "Mo83": 0.25, "Mo84": 0.08, "Mo85": 0.24, "Mo88": 0.21, "C117": 0.16, "N118": -1.15, "C119": -0.03, "C120": -0.02, "N121": -1.12, "C123": 0.09, "H145": -0.46, "H146": -0.08}, "work_function_eV": 2.33, "dipole_e_Å": 2.13, "other_bonds_since_the_reactants": "Mo82–H145, Mo84–H124 and Mo87–H145 formed"}, {"state": "the path's end", "is": "a minimum", "energy_eV": -0.88, "lengths_Å": {"H146–C117": 1.09, "H145–H146": 3.59, "H145–Mo83": 2.25, "C117–Mo79": 3.26, "C117–Mo83": 3.91, "C117–Mo84": 3.54, "N118–Mo79": 2.11, "C119–Mo79": 2.61, "C119–Mo88": 2.58, "C120–Mo74": 2.45, "C120–Mo85": 2.29, "N121–Mo74": 2.1, "C123–Mo74": 2.55, "C123–Mo78": 2.24, "C123–Mo79": 2.26}, "bonded_neighbours_Å": {"Mo74": "N121 2.10, C120 2.45, C123 2.55, 10 Mo at 2.57 to 3.22", "Mo78": "C123 2.24, 10 Mo at 2.67 to 3.20", "Mo79": "N118 2.11, C123 2.26, C119 2.61, 10 Mo at 2.57 to 3.09", "Mo83": "10 Mo at 2.61 to 3.15", "Mo84": "10 Mo at 2.62 to 3.21", "Mo85": "C120 2.29, C119 2.51, 10 Mo at 2.60 to 3.26", "Mo88": "C119 2.58, 10 Mo at 2.60 to 3.21", "C117": "H146 1.09, H124 1.10, H125 1.10, N118 1.45", "N118": "C117 1.45, C123 1.47, C119 1.48, Mo79 2.11", "C119": "H126 1.09, N118 1.48, C120 1.51, Mo85 2.51, Mo88 2.58, Mo79 2.61", "C120": "H127 1.09, N121 1.48, C119 1.51, Mo85 2.29, Mo74 2.45", "N121": "C122 1.45, C123 1.47, C120 1.48, Mo74 2.10", "C123": "N118 1.47, N121 1.47, Mo78 2.24, Mo79 2.26, Mo74 2.55", "H145": "Mo82 1.81, Mo87 2.00", "H146": "C117 1.09"}, "bader_charges_e": {"Mo74": 0.37, "Mo78": 0.28, "Mo79": 0.39, "Mo83": 0.1, "Mo84": 0.0, "Mo85": 0.28, "Mo88": 0.21, "C117": 0.38, "N118": -1.13, "C119": -0.04, "C120": -0.03, "N121": -1.12, "C123": 0.01, "H145": -0.46, "H146": 0.01}, "work_function_eV": 2.29, "dipole_e_Å": 2.17, "other_bonds_since_the_reactants": "Mo82–H145 and Mo87–H145 formed"}, {"state": "the surface after the step", "is": "a minimum", "lengths_Å": {"H145–Mo83": 2.22}, "bonded_neighbours_Å": {"Mo74": "10 Mo at 2.61 to 3.16", "Mo78": "10 Mo at 2.62 to 3.16", "Mo79": "10 Mo at 2.67 to 3.10", "Mo83": "10 Mo at 2.61 to 3.19", "Mo84": "10 Mo at 2.61 to 3.14", "Mo85": "10 Mo at 2.59 to 3.15", "Mo88": "10 Mo at 2.67 to 3.12", "H145": "Mo82 1.80, Mo87 2.01"}, "bader_charges_e": {"Mo74": -0.11, "Mo78": -0.07, "Mo79": -0.08, "Mo83": 0.05, "Mo84": -0.04, "Mo85": -0.04, "Mo88": 0.03, "H145": -0.47}, "work_function_eV": 2.65, "dipole_e_Å": 1.88, "other_bonds_since_the_reactants": "Mo82–H145 and Mo87–H145 formed"}, {"state": "the leaving gas", "is": "a molecule of C₅H₈N₂", "lengths_Å": {"H146–C117": 1.09}, "bonded_neighbours_Å": {"C117": "H146 1.09, H125 1.09, H124 1.09, N118 1.45", "N118": "C123 1.36, C119 1.38, C117 1.45", "C119": "H126 1.08, C120 1.35, N118 1.38", "C120": "H127 1.08, C119 1.35, N121 1.38", "N121": "C123 1.36, C120 1.38, C122 1.45", "C123": "N121 1.36, N118 1.36", "H146": "C117 1.09"}, "bader_charges_e": {"C117": 0.41, "N118": -1.31, "C119": 0.38, "C120": 0.38, "N121": -1.31, "C123": 0.79, "H146": 0.05}, "homo_lumo_gap_eV": {"r²SCAN+rVV10": 4.91}}, {"state": "the settled product", "bonded_neighbours_Å": {"Mo74": "10 Mo at 2.63 to 3.16", "Mo78": "H145 1.94, 10 Mo at 2.63 to 3.18", "Mo79": "H145 2.05, 10 Mo at 2.69 to 3.14", "Mo83": "H145 2.01, 10 Mo at 2.62 to 3.18", "Mo84": "10 Mo at 2.61 to 3.13", "Mo85": "10 Mo at 2.57 to 3.17", "Mo88": "10 Mo at 2.66 to 3.11", "H145": "Mo78 1.94, Mo83 2.01, Mo79 2.05"}, "bader_charges_e": {"Mo74": -0.1, "Mo78": 0.1, "Mo79": 0.07, "Mo83": 0.14, "Mo84": 0.01, "Mo85": -0.03, "Mo88": 0.04, "H145": -0.52}, "work_function_eV": 2.66, "dipole_e_Å": 1.86}], "vibrations_at_its_top": {"method": "r²SCAN+rVV10, harmonic, with imaginary wavenumbers written as negative", "moving_atoms": "C5H9MoN2", "zero_point_energy_less_the_reactants_eV": 0.1, "wavenumbers_per_cm": [3497, 3112, 3070, 3047, 3025, 2969, 2951, 2849, 1474, 1469, 1417, 1337, 1286, 1254, 1210, 1177, 1158, 1140, 1135, 1043, 1030, 980, 960, 929, 896, 879, 811, 779, 719, 711, 609, 558, 554, 525, 492, 469, 403, 390, 344, 339, 306, 297, 263, 196, 174, 171, 163, 143, 142, 135, -608]}, "positions_Å": {"saddle 1": "Mo74 0.80 5.42 12.72; Mo78 -1.40 7.54 12.71; Mo79 -1.99 4.83 12.58; Mo82 -3.81 9.68 12.82; Mo83 -4.11 6.99 12.58; Mo84 -4.59 4.28 12.56; Mo85 0.31 2.80 12.62; Mo88 -2.29 2.15 12.67; C117 -3.49 5.26 14.42; N118 -2.07 5.05 14.70; C119 -1.46 3.70 14.56; C120 0.02 3.99 14.63; N121 0.14 5.48 14.74; C122 0.71 5.99 15.98; C123 -1.13 6.06 14.31; H124 -4.05 4.48 14.96; H125 -3.74 6.26 14.83; H126 -1.89 2.98 15.25; H127 0.58 3.52 15.44; H128 0.13 5.64 16.84; H129 1.75 5.67 16.05; H130 0.67 7.08 15.93; H145 -5.01 9.32 14.58; H146 -4.57 9.01 15.16", "the surface after the step": "Mo74 0.74 5.39 12.62; Mo78 -1.51 7.54 12.57; Mo79 -1.92 4.85 12.63; Mo82 -3.81 9.70 12.72; Mo83 -4.13 6.99 12.59; Mo84 -4.54 4.31 12.58; Mo85 0.34 2.72 12.56; Mo87 -6.47 9.16 12.76; Mo88 -2.28 2.15 12.63; H145 -4.83 8.70 13.82"}, "notes_on_the_results": {"doubts": ["At saddle 1 none of the step's own bonds is clearly forming or breaking: each is either well beyond a bond's length or little changed by the unstable mode, in which H146 moves most. So it's either a very loose saddle or that of another motion on the way, such as a group's turning. Values that rest on it are this path's, and a better path may lie lower."]}}], "notes_on_the_results": {"doubts": ["The layer is crowded, in that its weakest molecule gains 1.3 eV less than a lone one in r²SCAN+rVV10. Any one molecule's loss can relieve that, so a fast loss may only thin the layer."]}, "run_times": ["r²SCAN+rVV10 relaxation, with the learned potential PET-MAD choosing the steps, 6 runs (131 to 146 atoms): 164 to 572 s each on 16 vCPUs (AMD EPYC, Intel Xeon).", "r²SCAN+rVV10 single point, with a search for lower electronic states, 11 runs (131 to 146 atoms): 933 to 3,702 s each on 16 vCPUs (AMD EPYC, Intel Xeon).", "r²SCAN+rVV10 relaxation of a molecule in the DFT code, with the learned potential PET-MAD choosing the steps, 2 runs (2 to 15 atoms): 15 to 80 s each on 8 vCPUs (AMD EPYC, Intel Xeon).", "r²SCAN+rVV10 single point of a molecule in the DFT code, with a search for lower electronic states, 2 runs (2 to 15 atoms): 15 to 87 s each on 8 vCPUs (AMD EPYC, Intel Xeon).", "search for the step's paths with the learned potential PET-MAD and D3(BJ) (146 atoms): 4,029 s on 32 vCPUs (Intel Xeon).", "r²SCAN+rVV10 search for saddles and their ends in the DFT code, with the learned potential PET-MAD choosing the steps, 3 runs (146 atoms): 1,808 to 9,632 s each on 16 vCPUs (AMD EPYC, Intel Xeon).", "anneals by molecular dynamics, and relaxations with a learned potential, and not DFT (131 atoms): 83 s on one shared H100.", "rev-vdW-DF2 single point, with a search for lower electronic states, 2 runs (131 to 144 atoms): 868 to 1,142 s each on 16 vCPUs (AMD EPYC, Intel Xeon).", "optB88-vdW single point, with a search for lower electronic states, 2 runs (131 to 144 atoms): 433 to 703 s each on 16 vCPUs (AMD EPYC).", "RPBE single point, with a search for lower electronic states, 2 runs (131 to 144 atoms): 403 to 614 s each on 16 vCPUs (AMD EPYC).", "rev-vdW-DF2 single point of a molecule in the DFT code, with a search for lower electronic states, 2 runs (2 to 15 atoms): 9 to 64 s each on 8 vCPUs (AMD EPYC, Intel Xeon).", "optB88-vdW single point of a molecule in the DFT code, with a search for lower electronic states, 2 runs (2 to 15 atoms): 10 to 65 s each on 8 vCPUs (AMD EPYC, Intel Xeon).", "RPBE single point of a molecule in the DFT code, with a search for lower electronic states, 2 runs (2 to 15 atoms): 5 to 34 s each on 8 vCPUs (AMD EPYC, Intel Xeon).", "rev-vdW-DF2 single points on 6 structures in the DFT code, with a search for lower electronic states (146 atoms): 8,468 s on 16 vCPUs (Intel Xeon).", "optB88-vdW single points on 6 structures in the DFT code, with a search for lower electronic states (146 atoms): 2,785 s on 16 vCPUs (AMD EPYC).", "RPBE single points on 6 structures in the DFT code, with a search for lower electronic states (146 atoms): 3,976 s on 16 vCPUs (Intel Xeon).", "r²SCAN+rVV10 force constants by finite differences in the DFT code, 9 runs (131 to 146 atoms): 428 to 3,657 s each on 16 vCPUs (AMD EPYC, Intel Xeon).", "r²SCAN+rVV10 force constants by finite differences in the DFT code, 2 runs (2 to 15 atoms): 29 to 713 s each on 8 vCPUs (AMD EPYC)."]}